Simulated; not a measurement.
{"formula": "Pb2MnReO6", "space_group": "C2/m", "property": "magnetic ground state among collinear orders", "method": {"name": "r²SCAN+U (U = 1.7 eV on Mn)", "program": "dft", "known_error": "On oxides and halides with a U in our tests, it told rightly whether a magnet has a net moment or is an antiferromagnet in 158 of 184, missed measured ordered moments by 0.3 μB on average, and gave an order to 10 of 11 that really have none. Its competing phases and elements may have used any of our builds. Put on one zero, their energies agreed within 0.13 meV per atom in nine of ten, but about one magnetic run in fifty ended in another state."}, "notes": ["The moments are spins alone, and a site's is that within a sphere whose radius is about 0.4 of its atom's shortest bond. That holds only a third to three quarters of a 4d or 5d ion's spin.", "A label such as Mn1 counts that element's sites, in the structure's order.", "The values with spin–orbit coupling rest on a further run, with no atom moved and the spins started along c. All the others leave it out.", "The crystal's structure is within 0.1 Å of space group I4/m.", "The magnetic orders were compared without spin–orbit coupling, which is strong on Re, and can change which is lowest."], "caution": "Some of these results are doubtful; see the notes after them.", "values": {"magnetic_order": "ferrimagnetic", "kind_of_order_is_decided_in_this_method": true, "net_moment_μB_per_formula_unit": 4.0, "magnetisation_T": 0.36, "site_moments_μB": {"Mn1": 4.19, "Mn2": 4.19, "Re1": -0.41, "Re2": -0.41}, "spin_polarisation_at_fermi_level_percent": -100, "whole_band_gap_of_the_insulating_spin_eV": 1.36, "with_spin_orbit": {"sizes_of_spin_moments_μB": {"Mn": 4.19, "Re": 0.39}, "net_spin_moment_μB_per_formula_unit": 4.03}, "without_it_on_the_same_k_points": {"sizes_of_spin_moments_μB": {"Mn": 4.19, "Re": 0.41}, "net_spin_moment_μB_per_formula_unit": 4.0}, "list_of_orders": [{"order": "the ground state's order (spins opposed in all of the Mn2–Re1 pairs at 3.95 Å, all of the Mn2–Re2 pairs at 3.96 Å and all of the Mn1–Re2 pairs at 3.97 Å)", "energy_meV_per_magnetic_atom": -38}, {"order": "spins opposed in half of the Mn2–Re1 pairs at 3.95 Å, half of the Mn2–Re2 pairs at 3.96 Å and all of the Mn1–Re2 pairs at 3.97 Å", "energy_meV_per_magnetic_atom": -29}, {"order": "spins opposed in all of the Mn2–Re1 pairs at 3.95 Å, all of the Mn2–Re2 pairs at 3.96 Å and none of the Mn1–Re2 pairs at 3.97 Å", "energy_meV_per_magnetic_atom": -28}, {"order": "parallel spins (0.5 μB on Re)", "energy_meV_per_magnetic_atom": 0}]}, "structure": {"cell": {"a": 17.798, "b": 8.232, "c": 5.629, "beta": 108.42}, "sites": [["Pb", "4g", 0, 0.2493, 0], ["Pb", "8j", 0.1666, 0.2498, 0.6735], ["Mn", "2c", 0, 0, 0.5], ["Mn", "4i", 0.3333, 0, 0.8302], ["Re", "2d", 0, 0.5, 0.5], ["Re", "4i", 0.1667, 0, 0.1665], ["O", "4h", 0, 0.2652, 0.5], ["O", "4i", 0.0713, 0, 0.8874], ["O", "4i", 0.1058, 0, 0.3896], ["O", "4i", 0.2276, 0, 0.9394], ["O", "4i", 0.2618, 0, 0.4423], ["O", "4i", 0.4046, 0, 0.2217], ["O", "4i", 0.4392, 0, 0.7248], ["O", "8j", 0.1668, 0.2349, 0.1595]], "relaxed_in": "r²SCAN+U (U = 1.7 eV on Mn)", "starting_structure": "a calculated one from the Materials Project"}, "ground_state": {"method": "r²SCAN+U", "program": "dft", "energy_above_hull_meV_per_atom": 18}, "notes_on_the_results": {"notes": ["By their coarse meshes of k-points, the list's energies can be several meV off.", "The polarisation is averaged over about 0.1 eV, and is negative since it favours the minority spin.", "Spins are opposed in all of the Mn2–Re1 pairs at 3.97 Å and in all of the Mn2–Re2 pairs at 3.97 Å. The pairs that O bridges at over 140° are Mn–O–Re at 3.98 Å (156 to 157°) and 4.12 Å (177 to 180°), all opposed.", "This is the lowest state found from 44 collinear starts. The list's distances and energies, per Mn or Re atom, are from rougher runs with fewer k-points, on the structure relaxed from parallel spins. With the two compared states relaxed and with the full k-points, this state lies 40 meV per Mn or Re atom below parallel spins. The list leaves out further states, from −24 up.", "The electrons with a U may settle in several states, and this is the lowest that a search found in this cell.", "It is a half-metal, with its gap in the majority spin.", "The crystal comes out as a metal with its U, which suits insulators: a U favours moments, and an order of charges or orbitals that would open a gap can be missed."]}}